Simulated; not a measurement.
{"molecule": "Ru(EtCp)Et", "what": "The cross section and rate for the ionisation of ethyl(ethylcyclopentadienyl)ruthenium by electrons, with its polarisability, in the gas", "formula": "C9H14Ru", "ligands": {"EtCp": "ethylcyclopentadienyl", "Et": "ethyl"}, "about": "Each species is calculated as one molecule in vacuum, in its lowest form found. Molecules are chosen to fill series, and some have never been made.", "note": "Ru(EtCp)Et has 1 further Ru–C contact at a bonding distance (2.30 Å) and 1 further Ru–H contact at a bonding distance (1.82 Å).", "series": ["The ions of Ru(EtCp)X, in the gas", "The ions of Ru(EtCp)Et(CO)ₙ, in the gas"], "method": {"structure": "The lowest form found of the neutral, a singlet, from starts that the learned potential OrbMol-v2 proposed. It was relaxed in ωB97X-D3(BJ), in PySCF.", "cross_section": "The binary-encounter-Bethe (BEB) model of Kim and Rudd (Phys. Rev. A 50, 3954), a formula with no fitted constant, on the binding and kinetic energies of Hartree–Fock orbitals from PySCF 2.15.1. Those are in def2-TZVP. The level with the largest share (63%) of the orbital that ωB97X-D3(BJ)'s ion lacks is moved to ωB97M-V's vertical ionisation energy, as is any that lies above that, and the others keep Hartree–Fock's energies, which are often too deep. The rates depend strongly on those levels, so they're rougher than the peak. It's the total over all the ions that a collision gives, but leaves out excitation followed by autoionisation. Orbitals of like energies are listed together. Atoms beyond Ne have that basis uncontracted, and SBKJC core potentials, after Huo and Kim (Chem. Phys. Lett. 319, 576). Ionisation from those cores is left out.", "on_G₀W₀'s_levels": "The same sum, on ωB97X-D3(BJ)'s orbitals in that basis, with their binding energies from PySCF's G₀W₀ (density-fitted, by analytic continuation), and with no level moved. Each estimates a band of the photoelectron spectrum, without spin–orbit coupling, though beyond about 20 eV a real band often breaks up into satellites. Levels that DFT puts deeper than 40 eV only keep DFT's energies, and are marked so. A level's make-up is Löwdin's, in the free atoms' orbitals.", "dipole_and_polarisability": "ωB97M-V without its VV10 term, in PySCF, with all electrons in x2c-TZVPPall and diffuse functions. The polarisability is the electronic part alone, from the dipole in small static fields."}, "checks_against_measurements": ["On 1 measured peak cross section of a transition metal's compound, BEB on Hartree–Fock's levels is off by 0.30 Å² (2.0%), but that is too few to judge. BEB on G₀W₀'s levels is off by 9.7%.", "The rates, and the cross sections away from the peak, aren't checked.", "On 23 measured first photoelectron bands of transition metals' compounds (mostly closed shells), G₀W₀ is off by a mean of 0.25 eV (2.6%) and at most 0.7 eV, which passes the limit of 5% that was set beforehand. Their deeper levels aren't checked.", "On 16 measured polarisabilities (of hydrides, halides, three metallocenes and OsO4), ωB97M-V is off by a mean of 0.31 Å³ (3.6%), which passes the limit of 6% that was set beforehand, as do its trends. It had no case like this one, so this counts as unchecked."], "vertical_ionisation_energy_eV": {"ωB97M-V": 6.72, "PBE0-D3(BJ)": 6.62, "r²SCAN-D4": 6.57, "B2GP-PLYP-D3(BJ)": 6.78}, "Hartree–Fock_orbitals_[binding_eV,kinetic_eV,electrons]": [[7.7, 37.6, 2, "moved to the ionisation energy"], [9.2, 59.8, 2], [9.4, 56.6, 2], [9.8, 40.5, 2], [10.2, 57.8, 2], [10.4, 42.3, 2], [13.1, 30.8, 4], [13.3, 33.0, 4], [14.1, 30.0, 2], [14.4, 33.1, 4], [15.1, 33.5, 4], [15.7, 29.9, 2], [16.0, 28.4, 2], [16.4, 25.7, 2], [16.8, 23.8, 2], [18.7, 31.2, 2], [19.8, 32.6, 2], [20.2, 35.2, 2], [22.1, 33.2, 2], [23.0, 36.0, 2], [26.0, 40.7, 4], [27.6, 35.7, 2], [28.5, 36.5, 2], [31.8, 39.0, 2], [59.0, 59.5, 6], [86.3, 37.1, 2], [305.5, 435.9, 18]], "BEB_cross_section_Å²": {"8 eV": 0.395, "10 eV": 1.16, "12 eV": 2.66, "15 eV": 5.3, "20 eV": 11.0, "30 eV": 19.5, "50 eV": 26.4, "70 eV": 27.8, "100 eV": 27.1, "200 eV": 21.5, "500 eV": 12.7, "1000 eV": 7.68}, "its_peak": {"eV": 74, "Å²": 27.9}, "BEB_rate_coefficient_for_Maxwellian_electrons_m³_per_s": {"kT = 2 eV": {"value": 1.6e-15, "with_the_methods'_highest_and_lowest_ionisation_energies": [1.6e-15, 1.7e-15]}, "kT = 3 eV": {"value": 8.8e-15, "with_the_methods'_highest_and_lowest_ionisation_energies": [8.7e-15, 9.2e-15]}, "kT = 5 eV": {"value": 4.5e-14, "with_the_methods'_highest_and_lowest_ionisation_energies": [4.5e-14, 4.6e-14]}, "kT = 10 eV": {"value": 2.1e-13, "with_the_methods'_highest_and_lowest_ionisation_energies": [2e-13, 2.1e-13]}}, "on_G₀W₀'s_levels": {"G₀W₀_levels_[binding_eV,kinetic_eV,electrons,make-up]": [[6.8, 47.2, 2, "47% Ru 4d, 46% C 2p"], [7.1, 60.3, 2, "83% Ru 4d"], [7.4, 58.9, 2, "77% Ru 4d"], [8.3, 48.6, 2, "48% Ru 4d, 46% C 2p"], [9.5, 40.1, 2, "70% C 2p, 23% Ru 4d"], [9.8, 42.4, 2, "62% C 2p, 31% Ru 4d"], [12.3, 32.7, 8, "65% C 2p, 30% H 1s"], [12.9, 30.7, 2, "75% C 2p"], [13.1, 35.7, 2, "75% C 2p, 21% H 1s"], [13.3, 31.5, 2, "69% C 2p, 23% H 1s"], [13.8, 34.1, 4, "70% C 2p, 22% H 1s"], [14.5, 30.8, 2, "69% C 2p, 26% H 1s"], [14.8, 28.8, 2, "60% C 2p, 27% H 1s"], [15.1, 26.1, 2, "67% C 2p, 26% H 1s"], [15.6, 24.2, 2, "66% C 2p, 28% H 1s"], [16.7, 32.5, 2, "59% C 2p, 21% H 1s"], [17.6, 32.2, 2, "50% C 2p, 25% H 1s"], [17.9, 35.8, 2, "50% C 2p, 24% C 2s"], [19.6, 34.3, 2, "38% C 2s, 35% H 1s"], [20.3, 36.8, 2, "37% C 2s, 31% C 2p"], [22.3, 41.7, 4, "52% C 2s, 28% C 2p"], [23.9, 36.6, 2, "60% C 2s, 28% H 1s"], [24.6, 37.2, 2, "59% C 2s"], [26.7, 39.7, 2, "63% C 2s, 23% C 2p"], [51.6, 60.1, 4, "98% Ru 4p", "DFT's"], [52.6, 59.3, 2, "97% Ru 4p", "DFT's"], [75.4, 37.4, 2, "94% Ru 4s", "DFT's"], [279.6, 435.5, 18, "99% C 1s", "DFT's"]], "BEB_cross_section_Å²": {"8 eV": 0.584, "10 eV": 2.17, "12 eV": 4.06, "15 eV": 7.86, "20 eV": 14.8, "30 eV": 24.5, "50 eV": 31.7, "70 eV": 33.0, "100 eV": 31.7, "200 eV": 24.9, "500 eV": 14.5, "1000 eV": 8.74}, "its_peak": {"eV": 70, "Å²": 33.0}, "BEB_rate_coefficient_for_Maxwellian_electrons_m³_per_s": {"kT = 2 eV": 2.5e-15, "kT = 3 eV": 1.3e-14, "kT = 5 eV": 6.2e-14, "kT = 10 eV": 2.6e-13}, "agreement": "Its first level, at 6.77 eV, is 1% above ωB97M-V's vertical ionisation energy without its spin–orbit shift. Its peak is 18% above that on Hartree–Fock's levels, and its rate at kT = 3 eV is 49% above theirs."}, "in_ωB97M-V": {"dipole_moment_D": 0.67, "mean_polarisability_Å³": 20.1}, "atoms_in_ωB97X-D3(BJ)_Å": "Ru 0.000 0.000 0.000; C 0.088 2.078 0.326; C 1.420 1.522 0.169; C 2.443 1.907 -0.863; C 1.850 2.333 -2.205; C 1.618 0.599 1.253; C 0.408 0.586 2.029; C -0.513 1.541 1.508; H -0.367 2.818 -0.333; H 3.057 2.730 -0.454; H 3.125 1.054 -1.008; H 1.233 1.527 -2.630; H 2.646 2.574 -2.927; H 1.216 3.227 -2.102; H 2.522 0.028 1.458; H 0.225 -0.057 2.892; H -1.496 1.780 1.908; C -0.760 -0.640 -2.077; C 0.562 -1.161 -1.595; H -1.326 0.018 -1.241; H -0.726 0.067 -2.918; H -1.533 -1.401 -2.261; H 0.537 -2.238 -1.355; H 1.445 -0.912 -2.196", "run_times": ["ωB97X-D3(BJ) relaxations of a neutral species, with its vibrations, and its single points in four functionals and with spin–orbit coupling, and its ions at that structure, its Hartree–Fock orbitals and its dipole in small fields, in PySCF (24 atoms): 1,859 s on 16 vCPUs (AMD EPYC).", "ωB97X-D3(BJ) single points of a neutral and its cation, with the neutral's Hartree–Fock orbitals and G0W0 levels, in PySCF (24 atoms): 286 s on 16 vCPUs (Intel Xeon)."]}